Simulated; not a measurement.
{"formula": "SrCa2WN4", "space_group": "Pmn2_1", "property": "piezoelectric response", "method": {"name": "r²SCAN, from the Berry phases and stresses of strained cells, the Born charges and the vibrations at Γ, at 0 K", "program": "dft", "known_error": "In our tests of r²SCAN on three crystals like wurtzite, d₃₃ was 2 to 20% from the measured one, and a soft crystal's coefficients, or those whose electrons' and atoms' parts largely cancel, can be much further off."}, "notes": ["The coefficients are the independent ones of one domain, in Voigt's notation, with x along a and y in the plane of a and b. e is for a held strain, and d for a free crystal. Both change sign in the inverted crystal.", "The values leave out spin–orbit coupling.", "The remaining notes are on the crystal's structure and ground state.", "The gap in r²SCAN is typically 20 to 30% too narrow, by our tests."], "caution": "The crystal's structure or ground state is in some doubt; see the notes after the results.", "structure": {"cell": {"a": 7.8, "b": 6.479, "c": 5.544}, "sites": [["Sr", "2a", 0, 0.1552, 0], ["Ca", "4b", 0.245, 0.3265, 0.4922], ["W", "2a", 0, 0.8149, 0.4651], ["N", "2a", 0, 0.1023, 0.5287], ["N", "2a", 0, 0.7974, 0.1324], ["N", "4b", 0.2031, 0.6826, 0.5658]], "relaxed_in": "r²SCAN", "starting_structure": "a calculated one from the Alexandria database"}, "values": {"largest_longitudinal_e_C_per_m2": 1.32, "largest_longitudinal_d_pC_per_N": 47.2, "largest_shear_d_pC_per_N": 57.5, "size_of_hydrostatic_d_pC_per_N": 14.0, "largest_longitudinal_g_mV_m_per_N": 259, "largest_thickness_coupling_k2_percent": 17.1, "largest_shear_thickness_coupling_k2_percent": 34.5, "largest_clamped_film_e31f_C_per_m2": 1.89, "largest_harvesting_figure_GPa": 29.0, "e_C_per_m2": {"e15": 0.2, "e24": 0.28, "e31": 0.59, "e32": 0.46, "e33": -1.32}, "d_pC_per_N": {"d15": 3.9, "d24": 6.6, "d31": 26.6, "d32": 6.6, "d33": -47.2}, "elastic_constants_GPa": {"C11": 142, "C12": 98.3, "C13": 81.1, "C22": 123, "C23": 62.7, "C33": 82.3, "C44": 42.5, "C55": 52.8, "C66": 28.6}}, "ground_state": {"method": "r²SCAN", "program": "dft", "energy_above_hull_meV_per_atom": 18, "magnetic_order": "none"}, "notes_on_the_results": {"notes": ["The longitudinal e is largest in size along c, at −1.32 C/m². Of that, +0.60 comes from the electrons with the atoms held, and −1.92 from the atoms' shifts.", "A plate's most nearly longitudinal thickness vibration has a coupling k² of up to 17.1%, with the plate's normal along c. Along it, the static permittivity with the cell held is 11.5, and the stiffness against stretching is 82 GPa. A shear thickness vibration's k² is up to 34.5%, with the normal along (x, y, z) = (0.58, 0.00, 0.81). Its motion is along (x, y, z) = (−0.69, 0.00, 0.72), with an e of 0.84 C/m² in size and a stiffness at zero field of 14.1 GPa. The static permittivity along that normal is 10.7.", "In a film that its substrate holds in the plane, the transverse coefficient e₃₁,f, which is the charge on its faces for a stretch in the plane, is up to 1.89 C/m² in size, with the film's normal along c. With that normal, e₃₁,f is +1.89 C/m² for a stretch along (x, y, z) = (1.00, 0.00, 0.00), against +1.46 for one across that. Of the +1.89, −0.97 comes from the electrons with the atoms held, and +2.86 from the atoms' shifts. The harvesting figure e₃₁,f²/ε is up to 29.0 GPa, with the normal along c, where the film's relative permittivity is 13.8.", "In size, the largest longitudinal d is 47.2 pC/N, along c. The largest voltage coefficient g of a plate with electrodes on its faces, which is d over the free crystal's permittivity, both along its normal, is 259 mV m/N, along c. The largest shear coefficient of any cut is 57.5 pC/N in size, with the field along (x, y, z) = (0.57, 0.00, 0.82), and the shear in a plane that contains the field. The hydrostatic coefficient, which is the polarisation that an equal pressure on all sides gives, is 14.0 pC/N in size. For a field along the polar axis, in whichever sense gives the larger result, the least of the three principal strain coefficients is −26.6 pC/N.", "The remaining notes are on the crystal's structure and ground state.", "The crystal lies 18 meV per atom above another structure of this formula, a measured one (COD 7222546) in space group Pbca."]}, "run_times": {"this_property": ["r²SCAN DFPT Γ-point phonons, permittivity and Born charges with their ground state (16 atoms, 36 k-points, further k-points of its own for the field's response): 30 s on 16 vCPUs (AMD EPYC).", "r²SCAN single point with Berry-phase polarisation, 7 runs (16 atoms, 80 k-points): 12 to 46 s each on 4 vCPUs, summing to 3.1 min.", "Together these used 21 vCPU-minutes."]}}